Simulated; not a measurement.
{"formula": "VRh5Ga4", "space_group": "Cmmm", "property": "electric field gradients and quadrupole couplings", "method": {"name": "r²SCAN", "program": "dft", "known_error": "In our tests on 74 crystals, none a known magnet or with a U, 83 quadrupole couplings lay typically 10% from the measured ones, but small ones can be far off, and in four salts with nearly degenerate d orbitals Fe's Mössbauer splittings were mostly 1.6 to 3 times too large."}, "notes": ["The gradients are for atoms at rest. Vzz is the tensor's principal value of largest size. A coupling is the size of eQVzz/h, for the isotope's tabulated quadrupole moment Q (Stone, IAEA, INDC(NDS)-0833, 2021). A site's number counts its element's sites in the structure's order.", "The gradients are those of the magnetic state, whose order, uneven filling of the orbitals or slight distortion can give a site a gradient or an asymmetry that the structure's symmetry forbids. Where it makes a site's atoms differ, the largest is given. An NQR line leaves out the hyperfine field of that order, which would split it.", "The remaining notes are on the crystal's structure and ground state.", "r²SCAN can give a metal moments that are too large, or that the real one lacks, and can choose the wrong order."], "caution": "Some of these results are doubtful; see the notes after them.", "values": {"sites": {"V1": {"Vzz_1e21_V_per_m2": -1.38, "asymmetry": 0.89, "isotope": "51V", "quadrupole_coupling_size_MHz": 1.74, "highest_NQR_line_MHz": 0.341}, "V2": {"Vzz_1e21_V_per_m2": 1.63, "asymmetry": 0.0, "isotope": "51V", "quadrupole_coupling_size_MHz": 2.05, "highest_NQR_line_MHz": 0.439}, "Rh1": {"Vzz_1e21_V_per_m2": 3.06, "asymmetry": 0.06}, "Rh2": {"Vzz_1e21_V_per_m2": -1.4, "asymmetry": 0.0}, "Rh3": {"Vzz_1e21_V_per_m2": 2.54, "asymmetry": 0.38}, "Rh4": {"Vzz_1e21_V_per_m2": 3.98, "asymmetry": 0.17}, "Rh5": {"Vzz_1e21_V_per_m2": 2.95, "asymmetry": 0.26}, "Rh6": {"Vzz_1e21_V_per_m2": 0.78, "asymmetry": 0.46}, "Rh7": {"Vzz_1e21_V_per_m2": 0.86, "asymmetry": 0.92}, "Rh8": {"Vzz_1e21_V_per_m2": 2.64, "asymmetry": 0.2}, "Ga1": {"Vzz_1e21_V_per_m2": -0.59, "asymmetry": 0.08, "Vzz_axis": "at 49° to its shortest bond (to Rh)", "isotope": "69Ga", "quadrupole_coupling_size_MHz": 2.46, "highest_NQR_line_MHz": 1.23}, "Ga2": {"Vzz_1e21_V_per_m2": -0.62, "asymmetry": 0.02, "Vzz_axis": "at 50° to its shortest bond (to Rh)", "isotope": "69Ga", "quadrupole_coupling_size_MHz": 2.56, "highest_NQR_line_MHz": 1.28}, "Ga3": {"Vzz_1e21_V_per_m2": -2.1, "asymmetry": 0.04, "Vzz_axis": "at 51° to its shortest bond (to Rh)", "isotope": "69Ga", "quadrupole_coupling_size_MHz": 8.67, "highest_NQR_line_MHz": 4.34}, "Ga4": {"Vzz_1e21_V_per_m2": -2.16, "asymmetry": 0.06, "Vzz_axis": "at 46° to its shortest bond (to Rh)", "isotope": "69Ga", "quadrupole_coupling_size_MHz": 8.92, "highest_NQR_line_MHz": 4.46}}}, "structure": {"cell": {"a": 11.708, "b": 31.73, "c": 2.925}, "sites": [["V", "4g", 0.1163, 0, 0], ["V", "4g", 0.3813, 0, 0], ["Rh", "4f", 0.25, 0.25, 0.5], ["Rh", "4j", 0, 0.0563, 0.5], ["Rh", "4j", 0, 0.153, 0.5], ["Rh", "4j", 0, 0.2501, 0.5], ["Rh", "4j", 0, 0.3475, 0.5], ["Rh", "4j", 0, 0.4453, 0.5], ["Rh", "8q", 0.2492, 0.4483, 0.5], ["Rh", "8q", 0.2499, 0.3472, 0.5], ["Ga", "8p", 0.1249, 0.201, 0], ["Ga", "8p", 0.1247, 0.2991, 0], ["Ga", "8p", 0.1272, 0.398, 0], ["Ga", "8p", 0.128, 0.1022, 0]], "relaxed_in": "r²SCAN", "starting_structure": "a calculated one from the Alexandria database"}, "ground_state": {"method": "r²SCAN", "program": "dft", "energy_above_hull_meV_per_atom": 23, "magnetic_order": "ferrimagnetic", "kind_of_order_is_decided_in_this_method": false}, "notes_on_the_results": {"notes": ["At Ga1, a coarser mesh of k-points changes the gradient by 5%.", "By Löwdin's projections, Ga2's p orbital along the axis of Vzz holds 0.73 electrons, and the two across it 0.72 each on average; Ga3's p orbital along the axis of Vzz holds 0.81 electrons, and the two across it 0.72 each on average; Ga4's p orbital along the axis of Vzz holds 0.80 electrons, and the two across it 0.72 each on average. These counts move charge from anions to cations, so they compare only between sites with like neighbours, and to about 0.03 electron. In our tests an imbalance of under 0.2 electron followed the gradient poorly.", "At V1, V2, Rh1, Rh2, Rh3, Rh4, Rh5, Rh6, Rh7 and Rh8, a coarser mesh of k-points may change the gradient by up to a quarter, or by 0.04 × 10²¹ V/m² where it is small.", "Where the asymmetry is near 1, Vzz's sign and axis say little.", "The remaining notes are on the crystal's structure and ground state.", "The crystal's structure is within 0.1 Å of space group Pmmm.", "The crystal's relaxation began in space group P4/mmm with 10 atoms in the primitive cell, and didn't keep that symmetry."]}, "run_times": {"this_property": ["r²SCAN single point with electric field gradients, 2 runs (40 atoms, spin-polarised): 3.2 min (108 k-points) and 6.1 min (224 k-points) on 16 vCPUs (AMD EPYC).", "r²SCAN single point (40 atoms, 288 k-points, spin-polarised): 7.9 min on 16 vCPUs (AMD EPYC).", "Together these used 4.6 vCPU-hours."]}}